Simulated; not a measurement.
{"material": "amorphous Sn₇₆Ga₂₄ oxide", "nominal_atomic_percent": {"Ga": 8.33, "O": 65.28, "Sn": 26.39}, "how_its_cells_were_made": "The learned potential PET-MAD-S 1.6 cooled 6 melts of about 98 atoms (starting temperature 3300 to 3800 K) at 73 to 85 K/ps, with its pressure corrected to DFT's, to 45% of their starting temperature, and then to 300 K in a few ps. VASP, in r²SCAN+rVV10 without spin, then relaxed each glass's atoms and volume at 0 K. Springs kept the hot anions from pairing. So fast a quench leaves more disorder than a real glass has, and the composition may really crystallise or unmix.", "cell": "Number 6 of 6. One cell's values scatter about the glass's.", "atoms_in_the_cell": {"Ga": 8, "O": 64, "Sn": 26}, "structure": {"method": "A learned potential's quench, last relaxed in r²SCAN+rVV10 by our DFT code.", "cubic_cell_side_angstrom": 10.601, "positions_angstrom": {"Ga": [[2.38, 3.75, 8.35], [9.33, 4.28, 5.39], [4.38, 10.23, 2.11], [2.55, 8.48, 4.93], [5.45, 8.09, 3.7], [9.53, 2.25, 3.62], [1.52, 0.54, 3.71], [3.13, 7.14, 2.3]], "O": [[8.62, 8.68, 3.07], [4.19, 7.22, 0.35], [7.3, 3.96, 5.09], [7.96, 6.66, 8.85], [3.77, 10.15, 0.35], [8.89, 5.31, 6.84], [7.42, 1.17, 6.39], [0.29, 6.24, 9.06], [5.5, 1.16, 2.37], [4.71, 8.08, 7.82], [9.15, 8.21, 10.51], [9.88, 4.1, 3.49], [0.67, 3.29, 8.34], [4.98, 3.33, 4.06], [0.61, 4.96, 5.7], [6.81, 6.92, 4.33], [4.91, 1.19, 5.91], [3.66, 5.36, 5.16], [5.67, 5.17, 9.6], [1.12, 9.51, 4.39], [6.12, 3.17, 8.1], [0.72, 10.29, 9.81], [3.06, 0.87, 2.76], [5.87, 8.94, 2.07], [2.44, 8.13, 9.38], [3.32, 9.95, 5.89], [1.91, 1.87, 4.97], [0.64, 9.35, 1.76], [6.52, 8.74, 10.06], [10.06, 6.6, 1.99], [3.64, 2.19, 0.56], [5.35, 3.91, 1.31], [9.04, 2.15, 0.8], [1.79, 7.75, 6.61], [9.77, 7.34, 5.06], [2.6, 5.62, 7.89], [3.06, 4.42, 10.01], [8.43, 4.4, 9.73], [3.45, 2.14, 8.73], [3.05, 3.23, 6.68], [8.88, 2.29, 8.24], [1.75, 7.02, 3.65], [10.58, 4.57, 0.49], [4.81, 6.25, 2.79], [5.77, 5.59, 6.74], [7.47, 6.46, 1.16], [4.34, 7.79, 5.29], [8.53, 10.52, 8.52], [2.04, 6.13, 1.24], [3.62, 8.78, 3.08], [0.87, 0.43, 7.11], [9.26, 10.21, 5.3], [2.26, 3.9, 3.02], [2.96, 10.37, 8.39], [6.32, 1.78, 10.27], [5.58, 10.49, 8.27], [0.04, 1.13, 2.8], [9.72, 2.46, 5.45], [10.02, 8.38, 7.72], [8.27, 10.43, 1.05], [7.75, 1.88, 3.35], [6.25, 9.6, 4.64], [7.17, 8.58, 6.85], [0.88, 1.9, 0.28]], "Sn": [[10.3, 0.27, 0.91], [3.95, 6.53, 6.83], [4.52, 8.91, 9.6], [2.46, 0.9, 10.07], [10.6, 6.59, 6.87], [9.28, 6.15, 10.48], [1.23, 9.24, 8.13], [2.93, 1.17, 6.68], [10.0, 3.06, 9.81], [9.51, 0.9, 6.77], [7.2, 4.96, 8.13], [8.09, 8.61, 8.66], [2.21, 3.93, 5.06], [4.86, 3.27, 9.89], [8.11, 8.61, 5.06], [7.64, 8.52, 1.27], [6.42, 2.07, 4.93], [5.61, 5.88, 0.88], [5.32, 9.66, 6.44], [7.01, 1.34, 8.38], [3.98, 2.68, 2.41], [5.73, 5.24, 4.68], [0.01, 8.16, 3.23], [7.24, 1.51, 1.41], [0.65, 5.04, 2.29], [2.21, 6.24, 9.85]]}}, "density": {"method": "The volume that VASP's r²SCAN+rVV10 gave after the learned potential's quench.", "known_error": "It was 4% from the measured density (root mean square) in 45 oxide glasses and dense films.", "g_per_cm3": 6.51}, "thermal_conductivity": {"method": "Calculated by the harmonic theory of Allen and Feldman, in r²SCAN+rVV10 without spin, by our plane-wave PAW DFT code. That relaxed the cell's atoms again at its volume, to 0.003 eV/Å, and found its force constants by perturbation theory, at 500 eV and Γ. They were interpolated to 4×4×4 wavevectors, with the long-ranged forces of the Born charges. A mode's diffusivity sums its couplings to the others by the heat flux, and we gave that sum's delta function a Gaussian's standard deviation of 1.1 meV, which is four spacings of the lower half of the modes. The modes have Bose–Einstein statistics, and the structure is frozen at every temperature. Anharmonicity, the long free paths of sound waves, any electrons' heat and a film's interfaces are left out.", "known_error": "It usually reads low, and it failed its check on films. For about 55 bulk oxide glasses at room temperature, it gave a median 0.8 of the measured value, and 0.65 to 1.1 for eight in ten. About a quarter of those were measured as diffusivities, which we multiplied by our own heat capacities. For 19 oxide and nitride films the median was 0.8 too, but that range was 0.5 to 1.6, and it predicted the changes between one laboratory's films no better than assuming none. In–Zn and In–Ga–Zn oxides read 0.45 to 0.75, and no oxide of Hf or Zr could be checked. Other temperatures are nearly unchecked, and the cold values can be much lower still, as Si₃N₄'s was at 100 K.", "at_300_k_w_per_m_k": 0.918, "along_x_y_and_z_at_300_k_w_per_m_k": [0.882, 0.963, 0.909], "by_temperature_w_per_m_k": {"100 K": 0.477, "150 K": 0.651, "200 K": 0.773, "250 K": 0.858, "300 K": 0.918, "400 K": 0.992, "500 K": 1.03, "600 K": 1.06}}, "dielectric_response": {"method": "Perturbation theory in r²SCAN+rVV10 by our DFT code, on a shifted 2×2×2 mesh, with the ions' part from the harmonic modes at Γ. One soft mode can dominate that part in a cell.", "known_error": "These weren't themselves checked against measurements. In 356 oxide cells both constants were a median 2% above those of a method in VASP, whose static constant erred by about 25% against measured oxides. That one was 1.6 to 1.8 times too high for five of nine films with much La or Zr, and only 0.4 to 0.6 of the four highest measured constants, those of Nb₂O₅, SrTa₂O₆, LaLuO₃ and a bismuth borate.", "electronic_dielectric_constant": 4.36, "static_dielectric_constant": 15.6, "mean_born_charges_e": {"Ga": 3.1, "O": -2.1, "Sn": 4.21}}, "run_times": ["r²SCAN+rVV10 relaxation, perturbation theory with a field and Allen–Feldman sums in our DFT code (98 atoms): 603 s on 16 vCPUs (AMD EPYC)."]}